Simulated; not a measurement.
{"formula": "CsRbTcF6", "space_group": "P-31c", "property": "magnetic ground state among collinear orders", "method": {"name": "r²SCAN", "program": "dft", "known_error": "On insulators without a U in our tests, it told rightly whether a magnet has a net moment or is an antiferromagnet in 124 of 135, missed measured ordered moments by 0.4 μB on average, and gave an order to 9 of 22 that really have none. Its competing phases and elements may have used any of our builds. Put on one zero, their energies agreed within 0.13 meV per atom in nine of ten, but about one magnetic run in fifty ended in another state."}, "notes": ["The moments are spins alone, and a site's is that within a sphere whose radius is about 0.4 of its atom's shortest bond. That holds only a third to three quarters of a 4d or 5d ion's spin."], "caution": "Some of these results are doubtful; see the notes after them.", "structure": {"cell": {"a": 6.696, "c": 10.217}, "sites": [["Cs", "2b", 0, 0, 0], ["Rb", "2c", "1/3", "2/3", 0.25], ["Tc", "2d", "2/3", "1/3", 0.25], ["F", "12i", 0.0924, 0.4269, 0.643]], "relaxed_in": "r²SCAN", "starting_structure": "a calculated one from the Alexandria database"}, "values": {"magnetic_order": "ferromagnetic", "kind_of_order_is_decided_in_this_method": false, "net_moment_μB_per_formula_unit": 3.0, "magnetisation_T": 0.18, "site_moments_μB": {"Tc": 1.74, "F": 0.07}, "list_of_orders": [{"order": "spins opposed in all of the Tc–Tc pairs at 6.41 Å and none at 6.70 Å", "energy_meV_per_magnetic_atom": -0.1}, {"order": "spins opposed in 2/3 of the Tc–Tc pairs at 6.41 Å and 2/3 at 6.70 Å", "energy_meV_per_magnetic_atom": 0.0}, {"order": "spins opposed in half of the Tc–Tc pairs at 6.41 Å and 2/3 at 6.70 Å", "energy_meV_per_magnetic_atom": 0.0}, {"order": "spins opposed in half of the Tc–Tc pairs at 6.41 Å and none at 6.70 Å", "energy_meV_per_magnetic_atom": 0.0}, {"order": "parallel spins", "energy_meV_per_magnetic_atom": 0}]}, "ground_state": {"method": "r²SCAN", "program": "dft", "energy_above_hull_meV_per_atom": 53}, "notes_on_the_results": {"notes": ["By their coarse meshes of k-points, the list's energies can be several meV off.", "The lowest orders that were compared lie within 1 meV per magnetic atom of each other, so in this method the crystal would order only below about 10 K, if at all, unless other pairs of spins couple more strongly.", "The magnetic order is undecided, since the lowest states are too close to rank with confidence. One of them has opposed spins and no net moment, and the values are for another.", "No state is clearly lower than this one, of those found from seven collinear starts. The list's distances and energies, per Tc, are from rougher runs with fewer k-points, on the structure relaxed from parallel spins. With the full k-points, and relaxed only where that promised a gain, the best other state lies 0.1 meV per Tc lower. That is so slight that parallel spins are shown by convention. The gap depends on the order: in r²SCAN and on the same k-points, another state, with opposed spins and no net moment, has a gap that is 0.06 eV wider. The list leaves out further states, from 0.0 up.", "Without a U, the gap in r²SCAN of a compound with moments on an open d shell can be several times too narrow."]}}